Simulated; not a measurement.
{"formula": "AgCu(BF4)2", "space_group": "P-3m1", "property": "infrared spectrum", "method": {"name": "r²SCAN, from the harmonic vibrations at Γ and the Born charges", "program": "dft", "known_error": "In our tests of r²SCAN on 200 measured infrared and Raman lines of 41 crystals, half of the frequencies were within 1.6% and nine in ten within 7%, soft ones worst, but no intensity was compared with a measurement."}, "notes": ["By symmetry, the optical modes are 4A1g + 5Eg, seen in Raman spectra alone; 5A2u + 6Eu, seen in infrared spectra alone; and A1u + A2g, seen in neither.", "Only a few kinds of bond are examined in naming a mode's motion, so it may also stretch others.", "The lines are at their harmonic, transverse frequencies, and a negative one is imaginary. Stability away from Γ wasn't calculated. Intensities are areas, averaged over directions and for a mole of the formula as it's written. A relative one has the largest as 100, and is null where symmetry forbids the line. Brackets give the direction of the field that is absorbed. Only the main shares of the kinetic energy are given.", "The remaining notes are on the crystal's structure and ground state.", "r²SCAN puts Cu's and Ag's filled d levels too high, so such a compound's gap is typically 1 to 2 eV too narrow, and can close."], "caution": "Some of these results are doubtful; see the notes after them.", "structure": {"cell": {"a": 5.101, "c": 7.027}, "sites": [["Ag", "1a", 0, 0, 0], ["Cu", "1b", 0, 0, 0.5], ["B", "2d", "1/3", "2/3", 0.2135], ["F", "2d", "1/3", "2/3", 0.0163], ["F", "6i", 0.1833, 0.8167, 0.2811]], "relaxed_in": "r²SCAN", "starting_structure": "a calculated one from the Alexandria database"}, "values": {"infrared_active_lines": 11, "strongest_line_cm-1": null, "as_calculated_for_the_unstable_structure": {"strongest_line_cm-1": 996, "its_intensity_km_per_mol": 3346, "total_intensity_km_per_mol": 4782, "highest_polar_longitudinal_frequency_cm-1": 1156, "lines": [{"frequency_cm-1": -42, "symmetry": "A1u", "relative_intensity": null, "raman_active": false, "kinetic_energy": "F 100%", "motion": "turns BF₄ groups"}, {"frequency_cm-1": -39, "symmetry": "A2g", "relative_intensity": null, "raman_active": false, "kinetic_energy": "F 100%", "motion": "turns BF₄ groups"}, {"frequency_cm-1": -36, "symmetry": "Eu (⊥ c)", "relative_intensity": 0, "raman_active": false, "kinetic_energy": "F 39%, Cu 34%, Ag 26%"}, {"frequency_cm-1": 64, "symmetry": "Eg", "relative_intensity": null, "raman_active": true, "kinetic_energy": "F 94%", "motion": "shifts BF₄ groups"}, {"frequency_cm-1": 87, "symmetry": "Eu (⊥ c)", "relative_intensity": 6, "raman_active": false, "kinetic_energy": "F 45%, Cu 36%"}, {"frequency_cm-1": 94, "symmetry": "Eu (⊥ c)", "relative_intensity": 0, "raman_active": false, "kinetic_energy": "F 62%, Ag 27%", "motion": "turns BF₄ groups"}, {"frequency_cm-1": 95, "symmetry": "Eg", "relative_intensity": null, "raman_active": true, "kinetic_energy": "F 95%", "motion": "turns BF₄ groups"}, {"frequency_cm-1": 131, "symmetry": "A2u (∥ c)", "relative_intensity": 0, "raman_active": false, "kinetic_energy": "Ag 68%, F 24%"}, {"frequency_cm-1": 154, "symmetry": "A1g", "relative_intensity": null, "raman_active": true, "kinetic_energy": "F 86%", "motion": "shifts BF₄ groups"}, {"frequency_cm-1": 166, "symmetry": "A2u (∥ c)", "relative_intensity": 3, "raman_active": false, "kinetic_energy": "Cu 77%, F 20%", "motion": "stretches Cu–F"}, {"frequency_cm-1": 345, "symmetry": "Eg", "relative_intensity": null, "raman_active": true, "kinetic_energy": "F 100%", "motion": "bends BF₄ groups"}, {"frequency_cm-1": 347, "symmetry": "Eu (⊥ c)", "relative_intensity": 0, "raman_active": false, "kinetic_energy": "F 100%", "motion": "bends BF₄ groups"}, {"frequency_cm-1": 513, "symmetry": "A2u (∥ c)", "relative_intensity": 1, "raman_active": false, "kinetic_energy": "F 91%", "motion": "bends BF₄ groups"}, {"frequency_cm-1": 515, "symmetry": "Eg", "relative_intensity": null, "raman_active": true, "kinetic_energy": "F 93%", "motion": "bends BF₄ groups"}, {"frequency_cm-1": 517, "symmetry": "A1g", "relative_intensity": null, "raman_active": true, "kinetic_energy": "F 93%", "motion": "bends BF₄ groups"}, {"frequency_cm-1": 519, "symmetry": "Eu (⊥ c)", "relative_intensity": 0, "raman_active": false, "kinetic_energy": "F 92%", "motion": "bends BF₄ groups"}, {"frequency_cm-1": 778, "symmetry": "A2u (∥ c)", "relative_intensity": 0, "raman_active": false, "kinetic_energy": "F 99%", "motion": "stretches B–F symmetrically"}, {"frequency_cm-1": 782, "symmetry": "A1g", "relative_intensity": null, "raman_active": true, "kinetic_energy": "F 100%", "motion": "stretches B–F symmetrically"}, {"frequency_cm-1": 984, "symmetry": "Eg", "relative_intensity": null, "raman_active": true, "kinetic_energy": "B 83%, F 17%", "motion": "stretches B–F antisymmetrically"}, {"frequency_cm-1": 996, "symmetry": "Eu (⊥ c)", "relative_intensity": 100, "raman_active": false, "kinetic_energy": "B 82%, F 18%", "motion": "stretches B–F antisymmetrically"}, {"frequency_cm-1": 1083, "symmetry": "A2u (∥ c)", "relative_intensity": 31, "raman_active": false, "kinetic_energy": "B 78%, F 22%", "motion": "stretches B–F antisymmetrically"}, {"frequency_cm-1": 1127, "symmetry": "A1g", "relative_intensity": null, "raman_active": true, "kinetic_energy": "B 79%, F 21%", "motion": "stretches B–F antisymmetrically"}]}}, "ground_state": {"method": "r²SCAN", "program": "dft", "energy_above_hull_meV_per_atom": 65, "magnetic_order": "none"}, "notes_on_the_results": {"notes": ["No line or strength counts as a value, since the structure is unstable.", "The Born charges, as means over directions and each element's atoms, are 1.37 for Ag, 1.36 for Cu, 2.45 for B and −0.95 for F. A line's dipole needn't follow from the mean Born charges, since their principal values run from 1.18 to 1.71 for Cu and from −1.67 to −0.51 for F.", "An imaginary frequency means that in r²SCAN the crystal would distort along that vibration. Moving the atoms along the vibration at 42i cm⁻¹ would lower the space group to P321."]}, "run_times": {"this_property": ["r²SCAN DFPT Γ-point phonons, permittivity and Born charges with their ground state (12 atoms, 144 k-points, further k-points of its own for the field's response): 32 s on 16 vCPUs (AMD EPYC)."]}}